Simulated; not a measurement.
{"formula": "Li6Yb(BO3)3", "space_group": "P2_1/c", "property": "magnetic ground state among collinear orders", "method": {"name": "r²SCAN", "program": "dft", "known_error": "On compounds of Ce, Yb and the actinides in our tests, it told rightly whether a magnet has a net moment or is an antiferromagnet in 29 of 41, and gave moments to 30 of 43 that have no magnetic order. Its competing phases and elements may have used any of our builds. Put on one zero, their energies agreed within 0.13 meV per atom in nine of ten, but about one magnetic run in fifty ended in another state."}, "notes": ["The moments are spins alone, and a site's is that within a sphere whose radius is about 0.4 of its atom's shortest bond.", "The values with spin–orbit coupling rest on a further run, with no atom moved and the spins started along c. All the others leave it out.", "r²SCAN binds trivalent Yb too weakly, by about 0.6 eV for each Yb atom beyond its usual error, and divalent YbCl₂ by 0.4, in our tests against measurement. It also puts Yb's filled 4f levels too high, which narrows the gap of a compound of divalent Yb or closes it.", "Beside the open 4f shell of trivalent Ce, Eu or Yb, the gap in r²SCAN usually opens at the 4f levels, and was 4 to 8 times too narrow in our tests on five oxides.", "With spin–orbit coupling a gap in r²SCAN is usually too narrow, so it needn't be nearer the real one than the gap without."], "caution": "Some of these results are doubtful; see the notes after them.", "values": {"magnetic_order": "ferromagnetic", "kind_of_order_is_decided_in_this_method": false, "net_moment_μB_per_formula_unit": 1.0, "magnetisation_T": 0.063, "site_moments_μB": {"Yb": 0.91}, "with_spin_orbit": {"sizes_of_spin_moments_μB": {"Yb": 0.85}, "net_spin_moment_μB_per_formula_unit": 0.92}, "without_it_on_the_same_k_points": {"sizes_of_spin_moments_μB": {"Yb": 0.91}, "net_spin_moment_μB_per_formula_unit": 1.0}, "list_of_orders": [{"order": "spins opposed in none of the Yb–Yb pairs at 3.81 Å, all at 6.54 Å and all at 7.13 Å", "energy_meV_per_magnetic_atom": -0.1}, {"order": "spins opposed in none of the Yb–Yb pairs at 3.81 Å, none at 6.54 Å and all at 7.13 Å", "energy_meV_per_magnetic_atom": -0.1}, {"order": "spins opposed in none of the Yb–Yb pairs at 3.81 Å, all at 6.54 Å and none at 7.13 Å", "energy_meV_per_magnetic_atom": 0.0}, {"order": "parallel spins", "energy_meV_per_magnetic_atom": 0}, {"order": "spins opposed in all of the Yb–Yb pairs at 3.81 Å, none at 6.54 Å and none at 7.13 Å", "energy_meV_per_magnetic_atom": 0.2}]}, "structure": {"cell": {"a": 7.131, "b": 16.257, "c": 6.583, "beta": 105.17}, "sites": [["Li", "4e", 0.046, 0.0301, 0.1704], ["Li", "4e", 0.0625, 0.7052, 0.0446], ["Li", "4e", 0.1934, 0.535, 0.0545], ["Li", "4e", 0.2161, 0.2055, 0.8671], ["Li", "4e", 0.3641, 0.0533, 0.9169], ["Li", "4e", 0.4298, 0.0033, 0.323], ["Yb", "4e", 0.4203, 0.6909, 0.8467], ["B", "4e", 0.0609, 0.6157, 0.6887], ["B", "4e", 0.2155, 0.1214, 0.5001], ["B", "4e", 0.414, 0.6356, 0.3375], ["O", "4e", 0.0368, 0.0886, 0.4152], ["O", "4e", 0.0803, 0.6989, 0.7305], ["O", "4e", 0.1078, 0.0797, 0.9246], ["O", "4e", 0.2241, 0.5683, 0.7686], ["O", "4e", 0.2422, 0.2033, 0.5598], ["O", "4e", 0.3519, 0.686, 0.1641], ["O", "4e", 0.383, 0.0748, 0.5378], ["O", "4e", 0.4085, 0.5526, 0.3235], ["O", "4e", 0.4924, 0.6742, 0.5286]], "relaxed_in": "r²SCAN", "starting_structure": "a measured one from the Crystallography Open Database"}, "ground_state": {"method": "r²SCAN", "program": "dft", "energy_above_hull_meV_per_atom": 3}, "notes_on_the_results": {"notes": ["By their coarse meshes of k-points, the list's energies can be several meV off.", "The lowest orders that were compared lie within 1 meV per magnetic atom of each other, so in this method the crystal would order only below about 10 K, if at all, unless other pairs of spins couple more strongly.", "The magnetic order is undecided, since the lowest states are too close to rank with confidence. One of them has opposed spins and no net moment, and the values are for another.", "This is the lowest state found from 15 collinear starts. The list's distances and energies, per Yb, are from rougher runs with fewer k-points, on the structure relaxed from parallel spins. The differences below zero are too small for those runs to tell, and the lowest had no final run. In the rougher runs, an opposed order at +0.3 meV per Yb has a gap in r²SCAN that is 0.08 eV wider than parallel spins'. The list leaves out further states, from +0.1 up.", "The ground state's band edges weren't searched for again with spin–orbit coupling, so its gap with that may be too wide."]}}